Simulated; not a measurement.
{"formula": "CaRuB4", "space_group": "Cmmm", "property": "Bader charges", "method": {"name": "r²SCAN, with Bader's analysis of the density", "program": "our DFT code", "known_error": "In our tests on over 100 crystals, our DFT code's and VASP's mean charges of an element differed by 0.01 e in the median, and by about 0.3 e at most, in perchlorates, where our DFT code's match a calculation with all the electrons."}, "notes": ["Sites are numbered by element in the order of the structure's list, and are given only where an element's atoms differ by 0.05 e or more.", "A Bader charge is not an oxidation state: in a salt it's usually smaller, and in an alloy it also counts how the atoms share the space.", "Our own script averages the atoms' charges, and gives any maximum of the density on a bond between two like atoms of a non-metal or metalloid to those atoms.", "Electrons between the atoms, as in an electride, count as an atom's unless the density has a maximum there."], "values": {"mean_charges_e": {"Ca": 1.38, "Ru": 0.16, "B": -0.39}, "charges_of_unlike_sites_e": {"B1": -0.44, "B2": -0.42, "B3": -0.35}, "mean_basin_volumes_Å3": {"Ca": 10.8, "Ru": 14.2, "B": 8.9}}, "structure": {"cell": {"a": 7.35, "b": 9.386, "c": 3.519}, "sites": [["Ca", "4i", 0, 0.1988, 0], ["Ru", "4g", 0.326, 0, 0], ["B", "4h", 0.1275, 0, 0.5], ["B", "4j", 0, 0.4089, 0.5], ["B", "8q", 0.222, 0.3426, 0.5]], "relaxed_in": "r²SCAN", "starting_structure": "a calculated one, made by putting other elements into a structure from the Materials Project or the Crystallography Open Database and relaxing it with the learned potential PET-OMat"}, "ground_state": {"method": "r²SCAN", "program": "our DFT code", "energy_above_hull_meV_per_atom": 31, "magnetic_order": "none"}, "run_times": {"this_property": ["Our DFT code, r²SCAN single point with Bader charges (12 atoms, 686 k-points): 25 s on 4 vCPUs (AMD EPYC)."]}}